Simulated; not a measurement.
{"formula": "Mo3Ga", "space_group": "Pm-3n", "property": "relaxed structure and ground state", "method": {"name": "optB88-vdW", "program": "VASP 6.6.1", "in_general": "The crystal is relaxed with density functional theory in VASP, a plane-wave PAW code, using optB88-vdW, a nonlocal van der Waals functional, with spin. DFT starts from a learned potential's guess (PET-MAD or PET-OMat) where that lies near the starting structure, and from the starting structure too where the guess goes far. A few collinear magnetic orders are tried wherever a moment survives, and the relaxation keeps the starting symmetry unless such an order lowers it. All this is at 0 K, for perfectly ordered crystals, without zero-point energy, spin–orbit coupling or a Hubbard U. VASP gives the energies, forces and stresses, and our own optimiser moves the atoms and the cell, with the stress corrected for the finite cutoff."}, "structure": {"cell": {"a": 4.966}, "sites": [["Mo", "6c", 0.25, 0, 0.5], ["Ga", "2a", 0, 0, 0]], "relaxed_in": "optB88-vdW", "starting_structure": "a measured one from the Crystallography Open Database", "before_relaxation": {"space_group": "Pm-3n", "cell": {"a": 4.945}, "sites": [["Mo", "6c", 0.25, 0, 0.5], ["Ga", "2a", 0, 0, 0]]}}, "values": {"volume_Å3_per_atom": 15.31, "density_g_per_cm3": 9.7, "formation_energy_eV_per_atom": -0.132, "band_gap_eV": 0.0, "magnetic_order": "none"}, "measured": ["Measured at 300 K: a = 4.945 Å (Routledge et al., Chemistry of Materials, 2021; COD 4003990). The relaxed volume is 1.3% larger."], "notes_on_the_results": {"notes": ["Relaxed Mo₃Ga: space group Pm-3n, 8 atoms in the primitive cell, 15.31 Å³ per atom, 9.70 g/cm³", "Neighbours: Mo has 10 Mo (2 at 2.48 and 8 at 3.04 Å) and 4 Ga at 2.78 Å. Ga has 12 Mo at 2.78 Å [icosahedron].", "Formation energy: −0.132 eV per atom, from bcc Mo (space group Im-3m) and α-Ga (space group Cmce).", "Magnetism: no moments. No lower state came from starting with parallel spins.", "Band gap (optB88-vdW): none, so it is a metal. The density of states at the Fermi level, averaged over about 0.1 eV, is 0.48 per eV per atom."]}, "run_times": {"this_calculation": ["VASP, optB88-vdW single point, 4 runs (8 atoms): from 28 s (256 k-points, light settings) to 69 s (256 k-points, spin-polarised, light settings) on 16 vCPUs (AMD EPYC), summing to 3.2 min.", "The learned potential PET-OMat, finite-difference Hessian to precondition DFT's relaxation (8 atoms): 8 s on 4 vCPUs (AMD EPYC).", "VASP, optB88-vdW relaxation (8 atoms, 256 k-points, 3 steps): 2.0 min on 16 vCPUs (AMD EPYC).", "VASP, optB88-vdW single point with band energies (8 atoms, 500 k-points, bands at 44 k-points): 99 s on 16 vCPUs (AMD EPYC).", "Together these used 1.8 vCPU-hours."]}}